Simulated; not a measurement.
{"material": "amorphous SiO₂/largely crystalline HfO₂ with an oxide layer of 75% Na and 25% Dy", "family": "dipole layers between amorphous silica and largely crystalline hafnia", "design": {"dopant": "Na", "codopant": "Dy", "share": 25}, "added_cations_1e14_per_cm2": {"Dy": 1.81, "Na": 5.44}, "method": "Learned potentials made this structure. NEP89 quenched the two films, and PET-MAD relaxed them, and then, with every mass set to 25 u, melted the middle of the stack at 5000 K, held it at 3200 K for 4.5 ps, cooled it to 1400 K in 9 ps and then to 100 K, and relaxed it. r²SCAN in our DFT code at 500 eV (PAW, Γ point, dipole correction) then relaxed it for up to 12 steps, towards 0.12 eV/Å. Atoms tagged 0 stayed where the potentials put them, and those tagged 2 moved as one body. The undoped stacks' and crystalline oxides' values were calculated beforehand in our DFT code, with the same PAW files. A threshold shift is the vacuum step of a blank, which is the same stack with a layer of HfO₂, less this stack's. The learned potential is poor for open 4f shells, so it melted Y in place of Dy, and only the DFT relaxation tells the two apart. There Dy is trivalent, with its 4f electrons held in the core, so their levels are left out of the gap.", "check_against_measurements": "This method missed its check: for six elements, differences between mean shifts were 0.32 V off, where 0.25 was allowed and predicting no change gives 0.44. That supports a large change's direction, and not its size. The other quantities are unchecked. Measured with Dy alone, in other stacks: about −0.25 V from a 1 nm cap, of which an unknown share reached the interface (Van Elshocht et al., Journal of Vacuum Science and Technology B 27, 209, 2009). No measured shift was compared for Na.", "limits": "There is no silicon channel, gate metal or fixed charge, and the layer was put at the interface by hand. The potentials have no explicit long-range electrostatics. PET-MAD's energies favour large dipoles more than r²SCAN's do, so it probably exaggerates differences between layers. The slab's free faces can set its gap. The melt's height is fixed by an assumed volume for each oxide, which the added thickness mostly repeats.", "note": "This is one small glass. Its step scatters from glass to glass by 0.6 to 1.2 V, depending on the layer, so only the mean of many is a prediction. A state's shares are as our DFT code divides it among the atoms, and another division would give other shares.", "caution": "Some of these results are doubtful; see the notes after them.", "zero_of_the_shifts": "The blank only adds HfO₂ to HfO₂, which should shift nothing, yet its vacuum step lies 0.26 ± 0.05 V from that of the stack with no layer, for an unknown cause. So the zero of these shifts is unsure by about that much, and those from the blank were mostly more negative than the measured ones.", "threshold_shift_of_all_cells_V": {"mean": -1.34, "standard_error": 0.082, "cells": 127, "mean_from_the_stack_with_no_layer": -1.087}, "r2SCAN": {"vacuum_step_hafnia_less_silica_eV": -0.147, "slab_gap_eV": 4.16, "highest_filled_state_shares": {"Si": 0.0, "O": 0.95, "Hf": 0.04, "Na": 0.0, "Dy": 0.0}, "lowest_empty_state_shares": {"Si": 0.15, "O": 0.66, "Hf": 0.04, "Na": 0.14, "Dy": 0.02}, "threshold_shift_V": -1.547, "largest_force_left_eV_per_angstrom": 0.112, "dopants": {"Dy": {"effective_coordination_number": 4.96, "oxygen_bond_angstrom": 2.21, "share_of_its_oxygens_on_Si": 0.2, "share_of_its_oxygens_on_Hf": 0.8}, "Na": {"effective_coordination_number": 4.05, "oxygen_bond_angstrom": 2.381, "share_of_its_oxygens_on_Si": 0.67, "share_of_its_oxygens_on_Hf": 0.29}}, "Si_O_Si_bridges": 45, "oxygens_on_one_Si": 7, "O_O_bonds": 0}, "structure_from_the_learned_potentials": {"cell_angstrom": [10.5, 10.5, 28.0], "elements": "Si O O O O O Si O O O O O Si Si O Si O O O Si O O O Si O Si Si Si O O Si Si O Si Si Si O O O Si Si O Si O O Si O O O O O Si O Si O O O O Si O Si O Si O O O O O O O O O O O O O O O Hf Hf O O O O O Hf Hf Hf Hf O O O O O O O Hf O Hf Hf O Hf O Hf Hf O O O O O Hf O O O O O O Hf O O O Hf O O Hf Hf O Hf O O Hf O Hf Hf O Hf O O O O O O Hf Hf Na Na O Dy O Na O Dy O Na Na Na O O", "tags": "11011111001111111000010010000111011000100000100000101010101000101110011111122212122121211121221121222221222111211212211212111112221221221112221111111111111111", "positions_angstrom": [[9.919, 1.066, 11.45], [1.093, 5.039, 12.607], [5.498, 1.942, 7.615], [4.938, 7.951, 11.678], [8.434, 1.638, 11.986], [3.514, 8.179, 9.532], [2.561, 6.91, 9.212], [0.665, 1.48, 12.424], [8.62, 5.064, 6.515], [3.021, 6.167, 7.821], [3.128, 0.31, 12.239], [7.316, 3.577, 10.68], [4.829, 8.756, 10.274], [7.111, 2.581, 11.956], [2.41, 5.998, 10.523], [8.167, 3.548, 14.558], [1.881, 7.435, 12.803], [2.45, 4.68, 5.612], [6.457, 4.384, 7.844], [3.416, 8.642, 6.076], [3.221, 0.674, 7.255], [8.095, 5.755, 9.16], [1.993, 8.897, 6.872], [6.089, 3.212, 6.792], [9.574, 3.87, 13.713], [8.752, 9.887, 7.137], [2.376, 6.126, 6.306], [6.188, 8.374, 7.627], [5.011, 3.895, 5.789], [3.784, 1.708, 9.719], [2.356, 6.05, 12.171], [4.206, 1.253, 11.259], [9.232, 0.253, 5.838], [7.734, 5.138, 10.622], [9.961, 5.184, 12.83], [0.744, 7.982, 7.398], [3.233, 3.182, 7.607], [9.786, 8.64, 7.309], [1.069, 7.566, 8.944], [7.53, 5.58, 7.631], [8.826, 3.444, 6.416], [0.48, 1.343, 7.455], [0.002, 1.269, 5.895], [3.533, 9.895, 5.046], [3.947, 5.69, 12.596], [3.462, 3.5, 6.008], [7.404, 2.807, 5.945], [4.726, 8.61, 7.009], [8.807, 0.345, 8.456], [3.287, 2.171, 5.101], [6.458, 5.894, 11.31], [3.953, 1.818, 8.156], [9.681, 10.028, 11.242], [2.821, 0.724, 5.648], [3.306, 2.595, 12.011], [9.991, 2.781, 5.488], [5.728, 1.773, 11.788], [9.069, 2.975, 7.958], [5.37, 6.527, 12.341], [6.768, 6.92, 7.209], [9.789, 1.638, 8.515], [0.836, 6.633, 6.468], [2.256, 1.636, 12.861], [7.237, 9.408, 6.963], [4.969, 10.291, 10.624], [10.226, 1.868, 10.032], [7.008, 3.422, 13.367], [3.229, 7.18, 5.395], [1.272, 0.677, 5.134], [9.132, 5.31, 11.447], [6.752, 3.634, 17.322], [6.113, 8.491, 9.256], [1.201, 1.925, 19.237], [7.027, 7.059, 16.763], [9.296, 0.193, 17.259], [10.201, 5.414, 22.905], [2.144, 5.42, 22.944], [7.712, 3.672, 21.136], [2.677, 1.93, 17.746], [0.996, 0.164, 22.525], [8.28, 2.229, 15.422], [10.238, 3.664, 20.948], [2.145, 8.913, 22.945], [3.798, 7.063, 17.299], [4.945, 5.426, 22.886], [0.083, 0.186, 18.801], [3.576, 8.918, 21.41], [0.103, 3.661, 18.85], [2.722, 5.253, 17.436], [3.923, 8.947, 19.293], [4.947, 1.925, 22.888], [1.073, 8.787, 18.682], [10.238, 7.166, 20.948], [4.987, 7.17, 20.928], [9.152, 1.897, 19.246], [6.426, 1.884, 19.03], [8.829, 5.422, 21.432], [9.663, 6.929, 16.968], [8.828, 1.922, 21.432], [0.996, 7.166, 22.527], [7.714, 7.174, 21.137], [6.237, 0.174, 22.52], [4.946, 8.923, 22.884], [7.728, 6.996, 14.864], [0.997, 3.665, 22.527], [2.458, 0.166, 21.126], [4.986, 3.669, 20.932], [1.417, 0.449, 17.255], [9.088, 5.461, 19.285], [3.873, 5.352, 19.291], [6.238, 3.673, 22.519], [7.9, 4.965, 15.347], [1.799, 8.935, 15.335], [7.386, 5.423, 22.949], [3.908, 1.971, 19.331], [2.46, 3.669, 21.13], [10.201, 8.922, 22.904], [7.95, 9.065, 17.316], [4.055, 0.39, 17.277], [2.147, 1.915, 22.944], [8.397, 8.77, 15.295], [6.238, 7.173, 22.517], [6.379, 5.53, 18.889], [6.367, 8.776, 18.676], [5.109, 7.174, 18.825], [7.926, 5.28, 17.552], [9.288, 3.688, 17.385], [3.577, 1.918, 21.413], [7.388, 1.925, 22.954], [7.71, 0.175, 21.138], [5.328, 3.663, 18.818], [7.385, 8.925, 22.95], [3.576, 5.421, 21.412], [5.357, 0.137, 18.773], [2.457, 7.169, 21.125], [8.828, 8.924, 21.431], [9.038, 8.853, 19.16], [1.481, 3.516, 17.304], [4.003, 3.629, 17.248], [4.985, 0.172, 20.931], [10.205, 1.915, 22.901], [10.236, 0.162, 20.945], [10.394, 7.178, 18.832], [7.941, 1.923, 17.514], [3.272, 9.031, 13.588], [4.274, 3.42, 14.026], [2.297, 1.957, 14.413], [0.728, 7.226, 15.014], [1.949, 5.664, 15.656], [7.494, 10.215, 10.51], [6.102, 6.864, 13.727], [2.736, 9.123, 17.266], [9.51, 6.509, 13.688], [0.495, 8.382, 11.181], [0.19, 0.294, 15.318], [0.91, 3.591, 15.147], [1.164, 5.575, 18.743], [6.792, 0.203, 17.183]]}, "structure_after_r2SCAN": {"cell_angstrom": [10.5, 10.5, 28.0], "elements": "Si O O O O O Si O O O O O Si Si O Si O O O Si O O O Si O Si Si Si O O Si Si O Si Si Si O O O Si Si O Si O O Si O O O O O Si O Si O O O O Si O Si O Si O O O O O O O O O O O O O O O Hf Hf O O O O O Hf Hf Hf Hf O O O O O O O Hf O Hf Hf O Hf O Hf Hf O O O O O Hf O O O O O O Hf O O O Hf O O Hf Hf O Hf O O Hf O Hf Hf O Hf O O O O O O Hf Hf Na Na O Dy O Na O Dy O Na Na Na O O", "tags": "11011111001111111000010010000111011000100000100000101010101000101110011111122212122121211121221121222221222111211212211212111112221221221112221111111111111111", "positions_angstrom": [[10.039, 1.0, 11.403], [1.388, 4.935, 12.481], [5.498, 1.942, 7.615], [5.103, 7.888, 11.636], [8.527, 1.517, 11.916], [3.548, 8.22, 9.553], [2.619, 6.935, 9.198], [0.802, 1.407, 12.355], [8.62, 5.064, 6.515], [3.021, 6.167, 7.821], [3.263, 0.295, 12.205], [7.513, 3.536, 10.621], [4.901, 8.744, 10.276], [7.262, 2.533, 11.886], [2.628, 5.932, 10.435], [8.5, 3.457, 14.379], [2.151, 7.355, 12.681], [2.45, 4.68, 5.612], [6.457, 4.384, 7.844], [3.416, 8.642, 6.076], [3.221, 0.674, 7.255], [8.186, 5.75, 9.106], [1.993, 8.897, 6.872], [6.089, 3.212, 6.792], [9.856, 3.752, 13.461], [8.752, 9.887, 7.137], [2.376, 6.126, 6.306], [6.188, 8.374, 7.627], [5.011, 3.895, 5.789], [3.831, 1.644, 9.71], [2.626, 5.965, 12.075], [4.321, 1.249, 11.243], [9.232, 0.253, 5.838], [7.951, 5.09, 10.568], [10.26, 5.095, 12.654], [0.744, 7.982, 7.398], [3.233, 3.182, 7.607], [9.786, 8.64, 7.309], [1.11, 7.568, 8.948], [7.53, 5.58, 7.631], [8.826, 3.444, 6.416], [0.48, 1.343, 7.455], [0.002, 1.269, 5.895], [3.533, 9.895, 5.046], [4.211, 5.604, 12.509], [3.462, 3.5, 6.008], [7.404, 2.807, 5.945], [4.726, 8.61, 7.009], [8.807, 0.345, 8.456], [3.287, 2.171, 5.101], [6.72, 5.871, 11.298], [3.953, 1.818, 8.156], [9.838, 9.963, 11.151], [2.821, 0.724, 5.648], [3.422, 2.59, 11.985], [9.991, 2.781, 5.488], [5.845, 1.794, 11.711], [9.069, 2.975, 7.958], [5.607, 6.485, 12.304], [6.768, 6.92, 7.209], [9.789, 1.638, 8.515], [0.836, 6.633, 6.468], [2.381, 1.606, 12.808], [7.237, 9.408, 6.963], [5.086, 10.269, 10.64], [10.29, 1.861, 10.008], [7.245, 3.373, 13.293], [3.229, 7.18, 5.395], [1.272, 0.677, 5.134], [9.409, 5.25, 11.279], [7.434, 3.525, 17.147], [6.155, 8.467, 9.242], [1.888, 1.802, 18.988], [7.552, 6.946, 16.625], [9.952, 0.064, 17.013], [10.924, 5.29, 22.646], [2.866, 5.296, 22.685], [8.435, 3.547, 20.877], [3.336, 1.806, 17.488], [1.718, 0.04, 22.266], [8.718, 2.129, 15.202], [10.961, 3.539, 20.688], [2.868, 8.789, 22.685], [4.486, 6.934, 17.012], [5.668, 5.302, 22.627], [0.765, 0.065, 18.55], [4.299, 8.794, 21.15], [0.768, 3.541, 18.589], [3.391, 5.146, 17.16], [4.618, 8.814, 19.014], [5.67, 1.801, 22.628], [1.765, 8.652, 18.428], [10.96, 7.041, 20.689], [5.709, 7.046, 20.668], [9.852, 1.804, 18.971], [7.098, 1.749, 18.785], [9.552, 5.297, 21.173], [10.208, 6.83, 16.786], [9.551, 1.797, 21.172], [1.719, 7.042, 22.267], [8.437, 7.049, 20.877], [6.96, 0.05, 22.26], [5.668, 8.799, 22.624], [8.083, 6.906, 14.687], [1.72, 3.541, 22.267], [3.18, 0.042, 20.867], [5.708, 3.545, 20.672], [2.092, 0.312, 17.028], [9.802, 5.309, 19.04], [4.556, 5.224, 19.003], [6.961, 3.548, 22.26], [8.335, 4.891, 15.162], [2.27, 8.768, 15.176], [8.108, 5.299, 22.69], [4.594, 1.858, 19.054], [3.183, 3.545, 20.87], [10.924, 8.798, 22.644], [8.612, 8.94, 17.119], [4.715, 0.253, 17.007], [2.87, 1.791, 22.685], [8.915, 8.606, 15.078], [6.961, 7.049, 22.257], [7.073, 5.403, 18.714], [7.073, 8.674, 18.494], [5.825, 7.053, 18.541], [8.58, 5.179, 17.361], [9.976, 3.598, 17.073], [4.3, 1.794, 21.153], [8.111, 1.801, 22.695], [8.433, 0.051, 20.878], [5.98, 3.544, 18.563], [8.108, 8.8, 22.691], [4.299, 5.296, 21.152], [6.018, 0.01, 18.515], [3.18, 7.044, 20.865], [9.551, 8.8, 21.171], [9.745, 8.747, 18.929], [2.162, 3.409, 17.086], [4.674, 3.521, 16.93], [5.708, 0.047, 20.671], [10.928, 1.791, 22.641], [10.959, 0.038, 20.686], [11.082, 7.064, 18.616], [8.573, 1.789, 17.287], [3.605, 8.946, 13.401], [4.281, 3.522, 14.093], [2.422, 1.89, 14.366], [1.145, 7.093, 14.869], [2.482, 5.557, 15.42], [7.616, 10.101, 10.605], [6.35, 6.857, 13.675], [3.4, 8.978, 17.011], [9.856, 6.421, 13.516], [0.612, 8.29, 11.257], [0.838, 0.178, 15.136], [1.058, 3.525, 15.172], [1.848, 5.492, 18.458], [7.446, 0.067, 16.945]]}, "notes_on_the_results": {"known_limit": "Where our DFT code holds a lanthanide's 4f shell in the core, it uses pslibrary's PAW files with an added f projector. That projector was set by agreement with VASP, so a repeat in VASP isn't wholly independent. "}, "run_times": ["melt and quench of 2 cells with the learned potential PET-MAD, 64 runs (158 atoms): 2,603 to 5,170 s each on 4 vCPUs (AMD EPYC, Intel Xeon).", "r²SCAN relaxation in our DFT code, 127 runs (158 atoms): 119 to 779 s each on 16 vCPUs (AMD EPYC, Intel Xeon).", "HSE06 single point in our DFT code, 4 runs (158 atoms): 431 to 1,361 s each on 16 vCPUs (AMD EPYC, Intel Xeon)."]}